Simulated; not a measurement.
{"formula": "In2(CN2)3", "space_group": "R-3c", "property": "elastic stiffness", "method": {"name": "r²SCAN, from the stresses under strains of about 1% with the atoms relaxed, at 0 K", "program": "dft", "known_error": "In our tests of r²SCAN on semiconductors and insulators without moments, the bulk modulus was typically 6% from the measured one (167 crystals), and the shear modulus 4%, mostly too high (57)."}, "notes": ["The constants are the independent ones, in Voigt's notation, with x along a and y in the plane of a and b.", "The first three moduli are a polycrystal's, as Hill's means of Reuss's and Voigt's bounds, and they give the sound speeds and the Debye temperature. The hydrostatic bulk modulus is a single crystal's, in the limit of zero pressure. The minimum conductivity is Cahill's estimate of what vibrations alone would carry in the same solid fully disordered, at high temperature, and isn't the crystal's.", "An elastically stable crystal can still have unstable vibrations.", "The remaining notes are on the crystal's structure and ground state.", "The gap in r²SCAN is typically 20 to 30% too narrow, by our tests."], "caution": "Some of these results are doubtful; see the notes after them.", "structure": {"cell": {"a": 6.094, "c": 28.914}, "sites": [["In", "12c", 0, 0, 0.1638], ["C", "18e", 0.303, 0, 0.25], ["N", "36f", 0.0047, 0.3987, 0.9574]], "relaxed_in": "r²SCAN", "starting_structure": "a calculated one from the Alexandria database"}, "values": {"bulk_modulus_GPa": 82.2, "shear_modulus_GPa": 30.5, "young_modulus_GPa": 81.5, "poisson_ratio": 0.33, "elastically_stable": true, "elastic_constants_GPa": {"C11": 89.2, "C12": 47.7, "C13": 61.7, "C33": 343, "C44": 22.0, "C14": 0.5}, "density_g_per_cm3": 3.75, "hydrostatic_bulk_modulus_GPa": 68.3, "bulk_modulus_bounds_GPa": [68.3, 96.0], "shear_modulus_bounds_GPa": [24.8, 36.3], "universal_anisotropy_index": 2.7, "bulk_over_shear_modulus": 2.69, "young_moduli_along_x_y_z_GPa": [60.9, 60.9, 288], "linear_compressibilities_along_x_y_z_per_TPa": [7.15, 7.15, 0.34], "longitudinal_sound_speed_km_per_s": 5.73, "transverse_sound_speed_km_per_s": 2.86, "mean_sound_speed_km_per_s": 3.2, "debye_temperature_K": 395, "minimum_lattice_thermal_conductivity_W_per_m_K": 1.1}, "ground_state": {"method": "r²SCAN", "program": "dft", "energy_above_hull_meV_per_atom": 0, "magnetic_order": "none"}, "notes_on_the_results": {"notes": ["The crystal is so anisotropic that its polycrystal's moduli are only a rough guide."]}, "run_times": {"this_property": ["r²SCAN relaxation in a fixed cell for the elastic constants, 2 runs (22 atoms, 64 k-points): 6 s (1 step) and 73 s (5 steps) on 4 vCPUs (Intel Xeon).", "r²SCAN relaxation in a fixed cell for the elastic constants, 3 runs (22 atoms, 64 k-points, 5 steps): 10 to 18 s each on 16 vCPUs (AMD EPYC), summing to 43 s.", "Together these used 17 vCPU-minutes."]}}